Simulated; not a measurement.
{"formula": "BaNbS3", "space_group": "P6_3/mmc", "property": "surface energy and work function", "of": {"face": "(1 0 -1 1)", "terminations": ["half a plane of S, with Nb at 0.33 Å beneath it as cut", "half a plane of S, with BaS at 1.38 Å beneath it as cut"]}, "method": {"name": "r²SCAN on a slab", "program": "dft", "known_error": "In our r²SCAN tests, work functions were 0.2 eV too low on average and up to 0.7 (37 faces of 16 crystals), and five elements' mean surface energies within 21% of measurement; compounds' are untested."}, "notes": ["The surface stress is rough: in our test on one face of a metal, it went from 0.8 to 1.9 N/m with the mesh and the thickness.", "The cut leaves half of one plane on each side, and a face that ends in a whole plane can have very different values.", "The cut breaks 17.4 Ba–S (3.46 Å), 5.2 Nb–S (2.49 Å) and 1.7 Nb–Nb (2.86 Å) bonds per nm², for the two new faces together.", "The slab's two sides differ, so its energy and stress are their means, and any pair of numbers is in the order of the terminations.", "The slab is bare and stoichiometric. A learned potential (PET-OMat) chose its cut and starting positions, from which r²SCAN relaxed it, with its middle held. A reconstruction may have been missed, and no other thickness was tried."], "caution": "Some of these results are doubtful; see the notes after them.", "structure": {"cell": {"a": 6.924, "c": 5.714}, "sites": [["Ba", "2c", "1/3", "2/3", 0.25], ["Nb", "2a", 0, 0, 0], ["S", "6h", 0.8297, 0.6594, 0.25]], "relaxed_in": "r²SCAN", "starting_structure": "a calculated one from the Materials Project", "slab": {"atoms": 30, "thickness_A": 12.4, "surface_cell": {"a": 6.92, "b": 8.98, "gamma": 67.3}}}, "values": {"mean_surface_energy_J_per_m2": 0.49, "work_function_eV": [4.78, 4.03], "mean_tensile_surface_stress_averaged_over_directions_N_per_m": 0.6, "outer_atoms_move_out_from_slab_middle_A": [{"S": 0.44}, {"S": -0.29}]}, "ground_state": {"method": "r²SCAN", "program": "dft", "energy_above_hull_meV_per_atom": 18, "magnetic_order": "none"}, "notes_on_the_results": {"notes": ["Relaxing moves S atoms by up to 1.9 Å, so the values are of a face that has rearranged, and may no longer end as it was cut."]}, "run_times": {"this_property": ["The learned potential PET-OMat, first guess at the structure, which DFT may not use (10 atoms): 7 s on 4 vCPUs (Intel Xeon).", "The learned potential PET-OMat, screening and relaxations of candidate slabs, 3 runs (at most 112 atoms): from 84 s (1 face) to 6.3 min (12 faces) on 16 vCPUs (AMD EPYC), summing to 9.9 min.", "r²SCAN relaxation in a fixed cell (30 atoms, 42 k-points, cell with vacuum, 5 steps): 59 s on 16 vCPUs (Intel Xeon).", "r²SCAN single point, 3 runs: from 38 s (10 atoms, 880 k-points) to 97 s (30 atoms, 80 k-points, cell with vacuum) on 4 vCPUs, summing to 2.9 min.", "r²SCAN relaxation in a fixed cell, 2 runs (30 atoms, cell with vacuum): 40 s (28 k-points, 5 steps) and 2.0 min (30 k-points, 7 steps) on 16 vCPUs (Intel Xeon).", "r²SCAN single point, 2 runs (30 atoms, cell with vacuum): 39 s (50 k-points) and 94 s (56 k-points) on 16 vCPUs (Intel Xeon).", "r²SCAN single point (10 atoms, 896 k-points): 2.3 min on 4 vCPUs (Intel Xeon).", "Together these used 4.6 vCPU-hours.", "These runs were for 3 cuts of its faces together."]}}